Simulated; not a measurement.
{"formula": "TaRhAu2", "space_group": "I-4m2", "property": "orbital make-up of the electronic states", "method": {"name": "r²SCAN, with Löwdin's projections of the states", "program": "our DFT code", "known_error": "In our tests on 61 crystals, our DFT code and VASP agreed within 0.05 eV on a centre and 1 point on a share nine times in ten, but another choice of orbitals often changes a share by 10 to 60% of itself, and typically moves a centre by 0.1 eV, or by 0.3 for an early metal's d and 0.7 for a metal's p."}, "notes": ["Our DFT code projects the states on free atoms' orbitals, made orthogonal by Löwdin's method, and our own script averages over energy, so counts and shares are approximate.", "A shell's centre is the mean energy of the middle 80% of its filled states, over all its element's atoms, and its marks are the means around their 10% and 90% points. Its count includes its share of the bonds, so a formally empty shell has one too.", "Energies are from the Fermi level, and states are counted down to −12 eV, or −17 for Ta 5d. A shell may have gaps between its marks, so its centre is a mean and needn't be a level. Weight in a distant band can pull a mark far out, and the centre too.", "Densities of states are of both spins, and are converged to about 5%, except beside narrow peaks and in dips. Those at the Fermi level are averaged over about 0.1 eV, so beside a steep edge they take in its tail.", "The rest of the states lies in shells that aren't named, such as most elements' outer s, or in no orbital, as between the atoms. Most metals' empty p shells aren't projected on, so their neighbours' counts and shares take in part of that weight.", "These states are calculated without spin–orbit coupling, which would split Au 5d and Ta 5d."], "structure": {"cell": {"a": 3.991, "c": 8.094}, "sites": [["Ta", "2a", 0, 0, 0], ["Rh", "2c", 0, 0.5, 0.25], ["Au", "2b", 0, 0, 0.5], ["Au", "2d", 0, 0.5, 0.75]], "relaxed_in": "r²SCAN", "starting_structure": "a calculated one from the Alexandria database"}, "values": {"filled_shells": {"Ta 5d": {"electrons_per_atom": 3.9, "centre_eV": -3.38, "lower_mark_eV": -7.2, "upper_mark_eV": -0.5}, "Rh 4d": {"electrons_per_atom": 8.4, "centre_eV": -2.86, "lower_mark_eV": -5.9, "upper_mark_eV": -1.5}, "Au 5d": {"electrons_per_atom": 9.5, "centre_eV": -5.78, "lower_mark_eV": -7.3, "upper_mark_eV": -3.3}}, "states_at_the_fermi_level_per_eV_per_atom": 0.53, "mean_states_per_eV_per_atom_in_ranges_from_the_fermi_level": {"−1.5 to 0 eV": 0.4, "−0.3 to 0 eV": 0.43, "0 to 0.3 eV": 0.7, "0 to 1.5 eV": 0.78}, "shares_at_the_fermi_level_percent": {"Ta 5d": 60, "Rh 4d": 17, "Au 5d": 10, "the rest": 13}, "states_at_the_fermi_level_per_eV_per_atom_of_its_element": {"Ta 5d": 1.28, "Rh 4d": 0.36, "Au 5d": 0.11}}, "ground_state": {"method": "r²SCAN", "program": "our DFT code", "energy_above_hull_meV_per_atom": 78, "magnetic_order": "none"}, "notes_on_the_results": {"notes": ["Within 1.5 eV of the Fermi level the density of states, per eV and atom and averaged over about 0.1 eV, is highest (0.95) at +1.40 eV. Within 1.5 eV of the Fermi level it is lowest (0.28) at −0.40 eV."]}, "run_times": {"this_property": ["Our DFT code, r²SCAN single point with density of states (4 atoms, 10×10×10 k-mesh, 18×18×18 k-mesh for the density of states): 55 s on 4 vCPUs (Intel Xeon)."]}}